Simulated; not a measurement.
{"formula": "Tl2Ta2(HP5O16)(PO4)2", "space_group": "P2_1/m", "property": "elastic stiffness", "method": {"name": "r²SCAN, from the stresses under strains of about 1% with the atoms relaxed, at 0 K", "program": "dft", "known_error": "In our tests of r²SCAN on semiconductors and insulators without moments, the bulk modulus was typically 6% from the measured one (167 crystals), and the shear modulus 4%, mostly too high (57)."}, "notes": ["The constants are the independent ones, in Voigt's notation, with x along a and y in the plane of a and b.", "The first three moduli are a polycrystal's, as Hill's means of Reuss's and Voigt's bounds, and they give the sound speeds and the Debye temperature. The hydrostatic bulk modulus is a single crystal's, in the limit of zero pressure. The minimum conductivity is Cahill's estimate of what vibrations alone would carry in the same solid fully disordered, at high temperature, and isn't the crystal's.", "An elastically stable crystal can still have unstable vibrations.", "The values leave out spin–orbit coupling.", "The remaining notes are on the crystal's structure and ground state.", "In a wide-gap oxide of Ti, V, Nb, Ta, Mo or W, the gap in r²SCAN is typically 0 to 15% below the measured edge of absorption, by our tests."], "values": {"bulk_modulus_GPa": 33.3, "shear_modulus_GPa": 19.8, "young_modulus_GPa": 49.5, "poisson_ratio": 0.25, "elastically_stable": true, "elastic_constants_GPa": {"C11": 82.0, "C12": 16.7, "C13": 14.1, "C22": 47.7, "C23": 16.2, "C33": 86.0, "C44": 15.3, "C55": 24.6, "C66": 12.2, "C15": -5.1, "C25": 5.1, "C35": -12.7, "C46": 0.3}, "density_g_per_cm3": 4.42, "hydrostatic_bulk_modulus_GPa": 32.3, "bulk_modulus_bounds_GPa": [32.3, 34.4], "shear_modulus_bounds_GPa": [17.9, 21.7], "universal_anisotropy_index": 1.1, "bulk_over_shear_modulus": 1.69, "young_moduli_along_x_y_z_GPa": [73.9, 39.3, 71.6], "linear_compressibilities_along_x_y_z_per_TPa": [7.89, 15.3, 7.83], "longitudinal_sound_speed_km_per_s": 3.67, "transverse_sound_speed_km_per_s": 2.11, "mean_sound_speed_km_per_s": 2.35, "debye_temperature_K": 288, "minimum_lattice_thermal_conductivity_W_per_m_K": 0.75}, "structure": {"cell": {"a": 5.158, "b": 18.541, "c": 10.834, "beta": 95.78}, "sites": [["Tl", "2e", 0.1781, 0.25, 0.225], ["Tl", "2e", 0.7328, 0.25, 0.4788], ["Ta", "4f", 0.1943, 0.5237, 0.3043], ["H", "2e", 0.1789, 0.25, 0.7724], ["P", "2e", 0.6138, 0.25, 0.8297], ["P", "4f", 0.175, 0.6262, 0.0346], ["P", "4f", 0.2672, 0.0978, 0.5441], ["P", "4f", 0.3368, 0.5849, 0.7985], ["O", "2e", 0.3571, 0.25, 0.745], ["O", "2e", 0.8457, 0.25, 0.7608], ["O", "4f", 0.0203, 0.0936, 0.6151], ["O", "4f", 0.0624, 0.1598, 0.0243], ["O", "4f", 0.1155, 0.5343, 0.7451], ["O", "4f", 0.1459, 0.578, 0.1466], ["O", "4f", 0.2512, 0.0303, 0.4574], ["O", "4f", 0.2926, 0.1662, 0.4773], ["O", "4f", 0.3123, 0.6604, 0.7568], ["O", "4f", 0.3292, 0.5774, 0.9467], ["O", "4f", 0.3998, 0.6831, 0.0801], ["O", "4f", 0.4065, 0.0469, 0.2215], ["O", "4f", 0.4995, 0.0818, 0.6442]], "relaxed_in": "r²SCAN", "starting_structure": "a calculated one from the Materials Project"}, "ground_state": {"method": "r²SCAN", "program": "dft", "energy_above_hull_meV_per_atom": 0, "magnetic_order": "none"}, "run_times": {"this_property": ["r²SCAN relaxation in a fixed cell for the elastic constants, 9 runs (72 atoms, 20 k-points): from 28 s (1 step) to 3.8 min (11 steps) on 16 vCPUs (Intel Xeon), summing to 20 min."]}}